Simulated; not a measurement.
{"formula": "Ce2Re2Si2C", "space_group": "C2/m", "property": "relaxed structure and formation energy", "method": {"name": "r²SCAN", "program": "our DFT code", "known_error": "On alloys and other crystals with few anions or none in our tests, it missed measured formation enthalpies by 0.05 eV per atom and volumes by 1.5% on average. Its competing phases and elements may have used any of our builds. Put on one zero, their energies agreed within 0.13 meV per atom in nine of ten, but about one magnetic run in fifty ended in another state."}, "notes": ["A learned potential took the relaxation's first steps, and DFT finished it. No distortion of lower symmetry was looked for, except any that an order of spins or orbitals brings, so the crystal may be unstable against one.", "The values with spin–orbit coupling rest on a further run, with no atom moved and the spins started along c. All the others leave it out. In our tests on six compounds, our DFT code and VASP differed by 0.01 eV per atom on average in the coupling's effect on the formation energy.", "The hull is built from a list of measured and predicted phases of these elements, in the same method. Most of those were relaxed by a learned potential and then loosely by DFT, which in a few left the potential's cell as it was.", "In our tests the cohesive energies of 22 transition metals missed by 0.4 eV per atom on average, and a compound carries its elements' errors in proportion.", "The states at the Fermi level are averaged over about 0.1 eV.", "Our list of phases has no other structure of this formula, so none was compared.", "The relaxed crystal is itself among the listed phases, one from the Materials Project.", "r²SCAN leaves the 4f electron of trivalent Ce at the Fermi level, which can make an insulator a metal. A partly filled 4f shell has several states in r²SCAN, and a calculation can end in one that is up to 0.1 eV per atom above the lowest.", "r²SCAN can give a metal moments that are too large, or that the real one lacks, and can choose the wrong order.", "The moment on Ce is the spin alone, without the orbital moment, which opposes the spin and is usually larger."], "caution": "Some of these results are doubtful; see the notes after them.", "structure": {"cell": {"a": 11.119, "b": 4.128, "c": 7.14, "beta": 128.87}, "sites": [["Ce", "4i", 0.4301, 0, 0.7], ["Re", "4i", 0.2052, 0, 0.0913], ["Si", "4i", 0.1508, 0, 0.7025], ["C", "2a", 0, 0, 0]], "relaxed_in": "r²SCAN", "before_relaxation": {"source": "a calculated one from the Materials Project", "space_group": "C2/m", "cell": {"a": 11.134, "b": 4.14, "c": 7.149, "beta": 129.16}, "sites": [["Ce", "4i", 0.43, 0, 0.7003], ["Re", "4i", 0.2056, 0, 0.092], ["Si", "4i", 0.1504, 0, 0.7023], ["C", "2a", 0, 0, 0]]}}, "values": {"formation_energy_eV_per_atom": -0.62, "energy_above_hull_meV_per_atom": 0, "cohesive_energy_eV_per_atom": 6.33, "band_gap_eV": 0.0, "states_at_fermi_level_per_eV_per_atom": 0.73, "unenhanced_sommerfeld_coefficient_mJ_per_K2_per_mol_of_atoms": 1.73, "density_g_per_cm3": 9.38, "volume_Å3_per_atom": 18.22, "magnetic_order": "antiferromagnetic", "kind_of_order_is_decided_in_this_method": false, "net_moment_μB_per_formula_unit": 0.0, "formation_energy_with_spin_orbit_eV_per_atom": -0.61, "band_gap_with_spin_orbit_eV": 0.0, "states_at_fermi_level_with_spin_orbit_per_eV_per_atom": 0.81, "dimensions_of_bonding": 3, "is_polar": false, "nearest_neighbours_Å": {"Re–C": 1.94, "Re–Si": 2.44, "Ce–C": 2.71}, "neighbours": {"Ce": "2 C at 2.71 Å (99° apart), 5 Si (1 at 3.12, 2 at 3.18 and 2 at 3.20 Å), 6 Re at 3.27 to 3.40 Å and 3 Ce (1 at 3.52 and 2 at 3.75 Å)", "Re": "1 C at 1.94 Å, 3 Si (1 at 2.44 and 2 at 2.46 Å), 2 Re at 2.93 Å and 6 Ce at 3.27 to 3.40 Å", "Si": "3 Re (1 at 2.44 and 2 at 2.46 Å), 1 Si at 2.73 Å and 5 Ce (1 at 3.12, 2 at 3.18 and 2 at 3.20 Å)", "C": "2 Re at 1.94 Å (180° apart) and 4 Ce at 2.71 Å [CRe₂Ce₄ octahedron, angles 81 to 99°]"}, "lowest_mixture_of_other_formulas": [{"formula": "CeRe2SiC", "space_group": "Cmcm", "share_of_atoms": 0.714, "formation_energy_eV_per_atom": -0.508, "structure_is_by_analogy": true}, {"formula": "CeSi", "space_group": "Pnma", "share_of_atoms": 0.286, "formation_energy_eV_per_atom": -0.743, "structure_is_from": "the Materials Project"}], "energy_above_that_mixture_meV_per_atom": -45}, "notes_on_the_results": {"notes": ["The formation energy is relative to fcc Ce, hcp Re, diamond Si and graphite.", "The magnetic order is undecided, since the lowest states are too close to rank with confidence."]}, "run_times": {"relaxation_and_ground_state": ["Our DFT code, r²SCAN single point, 2 runs (7 atoms): 13 s (360 k-points, light settings) and 24 s (72 k-points, spin-polarised) on 4 vCPUs (Intel Xeon).", "Our DFT code, r²SCAN single point, 17 runs (spin-polarised): from 10 s (7 atoms, 360 k-points, light settings) to 90 s (28 atoms, 140 k-points, light settings) on 16 vCPUs, summing to 7.9 min.", "Our DFT code, r²SCAN relaxation, 2 runs (spin-polarised): 22 s (7 atoms, 360 k-points, 7 steps) and 82 s (14 atoms, 384 k-points, 5 steps) on 16 vCPUs (Intel Xeon).", "Our DFT code, r²SCAN single point with band energies (14 atoms, 384 k-points, bands at 277 k-points, spin-polarised): 59 s on 16 vCPUs (Intel Xeon).", "Our DFT code, r²SCAN single point with density of states (14 atoms, 96 k-points, 768-point k-mesh for the density of states, spin-polarised): 38 s on 16 vCPUs (Intel Xeon).", "Our DFT code, r²SCAN+SOC single point with density of states (14 atoms, 96 k-points, 768-point k-mesh for the density of states): 2.6 min on 16 vCPUs (Intel Xeon).", "Together these used 3.7 vCPU-hours."]}}